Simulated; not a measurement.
{"material": "amorphous SiO₂/largely crystalline HfO₂ with an oxide layer of 50% Ga and 50% Sr", "family": "dipole layers between amorphous silica and largely crystalline hafnia", "design": {"dopant": "Sr", "codopant": "Ga", "share": 50}, "added_cations_1e14_per_cm2": {"Ga": 3.63, "Sr": 3.63}, "method": "Learned potentials made this structure. NEP89 quenched the two films, and PET-MAD relaxed them, and then, with every mass set to 25 u, melted the middle of the stack at 5000 K, held it at 3200 K for 4.5 ps, cooled it to 1400 K in 9 ps and then to 100 K, and relaxed it. r²SCAN at 500 eV (PAW, Γ point, dipole correction) then relaxed it for up to 12 steps, towards 0.12 eV/Å. Atoms tagged 0 stayed where the potentials put them, and those tagged 2 moved as one body. The undoped stacks' and crystalline oxides' values were calculated beforehand in the DFT code, with the same PAW files. A threshold shift is the vacuum step of a blank, which is the same stack with a layer of HfO₂, less this stack's.", "check_against_measurements": "This method missed its check: for six elements, differences between mean shifts were 0.32 V off, where 0.25 was allowed and predicting no change gives 0.44. That supports a large change's direction, and not its size. The other quantities are unchecked. No measured shift was compared for Ga. Measured with Sr alone, in other stacks: the most negative of five caps of unknown dose (Kirsch et al., Applied Physics Letters, 2008), whose shifts were 0.25 to 0.6 V in size (Sivasubramani et al., VLSI Symposium 2007).", "limits": "There is no silicon channel, gate metal or fixed charge, and the layer was put at the interface by hand. The potentials have no explicit long-range electrostatics. PET-MAD's energies favour large dipoles more than r²SCAN's do, so it probably exaggerates differences between layers. The slab's free faces can set its gap. The melt's height is fixed by an assumed volume for each oxide, which the added thickness mostly repeats.", "note": "This is one small glass. Its step scatters from glass to glass by 0.6 to 1.2 V, depending on the layer, so only the mean of many is a prediction. A state's shares are as the DFT code divides it among the atoms, and another division would give other shares.", "zero_of_the_shifts": "The blank only adds HfO₂ to HfO₂, which should shift nothing, yet its vacuum step lies 0.26 ± 0.05 V from that of the stack with no layer, for an unknown cause. So the zero of these shifts is unsure by about that much, and those from the blank were mostly more negative than the measured ones.", "threshold_shift_of_all_cells_V": {"mean": -0.615, "standard_error": 0.08, "cells": 128, "mean_from_the_stack_with_no_layer": -0.35}, "r2SCAN": {"vacuum_step_hafnia_less_silica_eV": -0.393, "slab_gap_eV": 3.356, "highest_filled_state_shares": {"O": 0.94, "Si": 0.0, "Hf": 0.01, "Sr": 0.01, "Ga": 0.04}, "lowest_empty_state_shares": {"O": 0.64, "Si": 0.1, "Hf": 0.1, "Sr": 0.09, "Ga": 0.07}, "threshold_shift_V": -1.23, "largest_force_left_eV_per_angstrom": 0.118, "dopants": {"Ga": {"effective_coordination_number": 4.29, "oxygen_bond_angstrom": 1.89, "share_of_its_oxygens_on_Si": 0.22, "share_of_its_oxygens_on_Hf": 0.72}, "Sr": {"effective_coordination_number": 4.29, "oxygen_bond_angstrom": 2.498, "share_of_its_oxygens_on_Si": 0.38, "share_of_its_oxygens_on_Hf": 0.62}}, "Si_O_Si_bridges": 44, "oxygens_on_one_Si": 8, "O_O_bonds": 0}, "structure_from_the_learned_potentials": {"cell_angstrom": [10.5, 10.5, 29.0], "elements": "O Si O Si O O O Si Si Si Si O O O O O O O Si O O O O O O O O Si Si O O O Si Si Si Si O O O O O Si O Si Si O O Si O O O Si Si Si O O Si O O O O O O O O O O Si Si O O Si O O O O Hf O Hf O Hf O O O O O O O Hf O O O O Hf O Hf Hf Hf Hf Hf O O O O O O O O Hf Hf O O O O O O O O Hf Hf O O Hf O Hf O O Hf O Hf O Hf O O Hf O Hf O Hf Hf O Hf O O O O O Sr O Sr Sr Ga Ga O O O O O Sr Ga Ga O", "tags": "111000110111011110001100110111010010110011110001111000000001000001000001122112111111121221121221221122221211112111222112122222222112112122121122111111111111111111", "positions_angstrom": [[8.234, 4.41, 11.84], [4.224, 2.935, 11.842], [6.818, 2.737, 9.991], [8.991, 2.382, 6.485], [5.299, 9.043, 7.384], [9.316, 6.219, 5.399], [2.333, 0.155, 13.249], [8.734, 0.609, 11.88], [4.609, 7.704, 7.967], [1.985, 4.855, 11.37], [5.393, 0.163, 16.486], [1.844, 0.183, 10.648], [9.418, 9.768, 7.746], [10.315, 0.882, 12.317], [7.032, 5.39, 9.839], [2.586, 6.373, 11.239], [4.269, 5.23, 9.728], [3.86, 3.095, 8.272], [1.38, 1.75, 6.844], [6.755, 5.609, 5.391], [5.07, 6.92, 11.952], [4.421, 7.767, 9.58], [10.026, 8.776, 5.398], [5.055, 3.831, 6.132], [5.567, 3.974, 11.752], [8.59, 0.982, 10.28], [8.08, 2.36, 7.839], [4.166, 6.584, 10.696], [9.545, 5.373, 11.532], [0.49, 4.824, 12.007], [10.437, 7.407, 7.597], [9.856, 0.364, 17.937], [5.292, 5.45, 6.065], [2.692, 6.386, 6.416], [2.758, 1.051, 9.601], [8.342, 5.941, 9.025], [4.701, 1.926, 12.988], [9.629, 5.525, 9.91], [0.071, 2.704, 6.757], [8.96, 0.892, 5.78], [1.934, 4.189, 9.878], [1.2, 10.47, 12.155], [7.89, 7.803, 17.97], [9.786, 8.417, 11.601], [9.948, 10.167, 6.248], [8.339, 5.241, 7.584], [8.464, 3.611, 5.566], [7.555, 1.55, 9.151], [8.575, 9.457, 11.931], [0.623, 8.916, 12.384], [9.871, 5.082, 15.03], [4.161, 2.634, 6.75], [5.199, 0.071, 7.899], [8.218, 5.172, 5.965], [0.951, 0.298, 6.246], [2.693, 2.35, 6.078], [10.4, 7.28, 5.966], [2.547, 5.174, 7.509], [3.906, 0.121, 8.877], [10.246, 8.56, 10.049], [8.208, 7.57, 8.865], [5.4, 6.366, 7.432], [3.919, 6.022, 5.382], [6.625, 0.3, 8.607], [1.715, 1.569, 8.407], [3.622, 2.074, 10.593], [4.995, 1.237, 6.773], [9.597, 8.398, 8.596], [3.162, 4.442, 8.837], [3.12, 7.67, 7.31], [1.366, 6.71, 5.564], [6.917, 4.113, 10.834], [2.87, 6.137, 19.68], [1.783, 9.65, 23.614], [1.784, 6.152, 23.618], [5.435, 4.41, 17.852], [4.067, 4.391, 19.426], [1.781, 2.65, 23.615], [3.51, 7.937, 16.377], [0.066, 6.096, 19.941], [4.112, 1.105, 19.454], [6.68, 9.951, 17.045], [2.535, 4.325, 17.977], [4.226, 7.67, 14.616], [4.879, 7.32, 17.686], [4.188, 4.403, 21.605], [0.156, 9.634, 19.94], [9.438, 4.408, 21.604], [2.934, 7.901, 23.19], [5.18, 1.494, 17.468], [0.715, 2.312, 16.334], [9.441, 7.9, 21.605], [5.412, 6.172, 19.902], [2.93, 0.901, 23.187], [6.709, 0.903, 21.801], [1.384, 6.182, 18.302], [0.348, 9.65, 22.085], [5.599, 6.152, 22.089], [4.107, 7.82, 19.531], [9.183, 7.916, 19.496], [9.435, 0.907, 21.602], [1.463, 4.403, 21.8], [9.474, 9.654, 23.553], [9.472, 2.655, 23.554], [8.03, 6.043, 19.663], [9.476, 6.152, 23.56], [0.005, 2.635, 19.899], [1.977, 6.684, 16.395], [9.825, 0.524, 16.04], [9.095, 4.352, 19.408], [6.713, 4.404, 21.799], [2.859, 2.718, 19.818], [2.524, 8.376, 18.411], [6.857, 6.851, 15.888], [4.184, 0.902, 21.604], [7.035, 6.152, 23.618], [4.225, 9.653, 23.562], [2.26, 0.784, 18.381], [6.814, 3.006, 17.192], [8.18, 0.903, 23.186], [0.012, 4.415, 17.924], [4.225, 6.15, 23.558], [8.184, 7.901, 23.189], [1.468, 7.902, 21.799], [2.931, 4.4, 23.189], [7.032, 2.654, 23.616], [6.715, 7.901, 21.8], [5.595, 2.653, 22.088], [7.034, 9.651, 23.615], [8.914, 0.748, 19.642], [8.593, 2.246, 16.179], [5.596, 9.651, 22.089], [7.99, 2.503, 19.009], [4.847, 9.718, 19.849], [0.345, 2.653, 22.086], [6.249, 3.26, 15.207], [8.182, 4.403, 23.188], [1.459, 0.902, 21.798], [1.38, 2.704, 18.397], [0.347, 6.153, 22.089], [5.327, 2.649, 19.965], [6.681, 6.173, 18.04], [4.19, 7.908, 21.607], [4.222, 2.652, 23.557], [3.958, 9.917, 16.511], [1.057, 9.951, 16.176], [8.863, 9.369, 15.403], [4.485, 9.303, 12.969], [8.002, 9.599, 19.879], [2.693, 1.198, 15.357], [5.718, 5.759, 14.096], [7.511, 8.506, 16.313], [9.847, 3.742, 16.137], [9.371, 6.914, 12.11], [7.967, 4.629, 17.528], [3.009, 3.956, 12.3], [7.678, 1.321, 12.861], [5.557, 0.453, 14.883], [10.417, 7.322, 15.243], [6.303, 1.904, 13.981], [1.099, 9.641, 18.181], [0.05, 7.834, 17.956]]}, "structure_after_r2SCAN": {"cell_angstrom": [10.5, 10.5, 29.0], "elements": "O Si O Si O O O Si Si Si Si O O O O O O O Si O O O O O O O O Si Si O O O Si Si Si Si O O O O O Si O Si Si O O Si O O O Si Si Si O O Si O O O O O O O O O O Si Si O O Si O O O O Hf O Hf O Hf O O O O O O O Hf O O O O Hf O Hf Hf Hf Hf Hf O O O O O O O O Hf Hf O O O O O O O O Hf Hf O O Hf O Hf O O Hf O Hf O Hf O O Hf O Hf O Hf Hf O Hf O O O O O Sr O Sr Sr Ga Ga O O O O O Sr Ga Ga O", "tags": "111000110111011110001100110111010010110011110001111000000001000001000001122112111111121221121221221122221211112111222112122222222112112122121122111111111111111111", "positions_angstrom": [[8.241, 4.373, 11.816], [4.218, 2.896, 11.815], [6.87, 2.671, 10.009], [8.991, 2.382, 6.485], [5.299, 9.043, 7.384], [9.316, 6.219, 5.399], [2.451, 0.059, 13.101], [8.821, 0.557, 11.757], [4.609, 7.704, 7.967], [2.017, 4.854, 11.372], [5.551, -0.052, 16.173], [1.823, 0.1, 10.559], [9.418, 9.768, 7.746], [10.381, 0.798, 12.269], [7.036, 5.34, 9.805], [2.664, 6.353, 11.245], [4.298, 5.222, 9.672], [3.86, 3.095, 8.272], [1.38, 1.75, 6.844], [6.755, 5.609, 5.391], [5.228, 6.833, 11.828], [4.417, 7.772, 9.571], [10.026, 8.776, 5.398], [5.055, 3.831, 6.132], [5.559, 3.922, 11.68], [8.715, 0.921, 10.153], [8.08, 2.36, 7.839], [4.224, 6.548, 10.655], [9.554, 5.338, 11.539], [0.521, 4.832, 11.98], [10.437, 7.407, 7.597], [10.006, 0.193, 17.587], [5.292, 5.45, 6.065], [2.692, 6.386, 6.416], [2.743, 1.024, 9.589], [8.342, 5.941, 9.025], [4.696, 1.888, 12.95], [9.624, 5.519, 9.911], [0.071, 2.704, 6.757], [8.96, 0.892, 5.78], [1.944, 4.2, 9.875], [1.26, 10.372, 12.087], [7.988, 7.581, 17.63], [9.812, 8.366, 11.578], [9.948, 10.167, 6.248], [8.339, 5.241, 7.584], [8.464, 3.611, 5.566], [7.595, 1.516, 9.136], [8.606, 9.418, 11.839], [0.658, 8.839, 12.352], [9.916, 4.851, 14.672], [4.161, 2.634, 6.75], [5.199, 0.071, 7.899], [8.218, 5.172, 5.965], [0.951, 0.298, 6.246], [2.693, 2.35, 6.078], [10.4, 7.28, 5.966], [2.547, 5.174, 7.509], [3.906, 0.121, 8.877], [10.289, 8.502, 10.028], [8.208, 7.57, 8.865], [5.4, 6.366, 7.432], [3.919, 6.022, 5.382], [6.625, 0.3, 8.607], [1.715, 1.569, 8.407], [3.578, 2.054, 10.576], [4.995, 1.237, 6.773], [9.597, 8.398, 8.596], [3.162, 4.442, 8.837], [3.12, 7.67, 7.31], [1.366, 6.71, 5.564], [6.938, 4.069, 10.809], [2.951, 5.885, 19.299], [1.857, 9.397, 23.251], [1.858, 5.899, 23.255], [5.531, 4.195, 17.516], [4.15, 4.143, 19.064], [1.855, 2.397, 23.251], [3.515, 7.766, 16.076], [0.145, 5.82, 19.575], [4.196, 0.853, 19.106], [6.84, 9.769, 16.76], [2.636, 4.041, 17.609], [4.234, 7.48, 14.332], [4.937, 7.096, 17.307], [4.262, 4.149, 21.242], [0.25, 9.394, 19.575], [9.511, 4.155, 21.24], [3.007, 7.648, 22.827], [5.275, 1.288, 17.112], [0.834, 2.087, 15.956], [9.515, 7.647, 21.242], [5.49, 5.937, 19.539], [3.004, 0.648, 22.824], [6.782, 0.65, 21.438], [1.461, 5.883, 17.939], [0.421, 9.397, 21.722], [5.672, 5.899, 21.726], [4.19, 7.573, 19.175], [9.276, 7.677, 19.14], [9.508, 0.654, 21.239], [1.537, 4.149, 21.437], [9.548, 9.401, 23.19], [9.546, 2.402, 23.191], [8.107, 5.824, 19.33], [9.55, 5.899, 23.197], [0.087, 2.393, 19.55], [2.049, 6.42, 16.067], [9.996, 0.309, 15.685], [9.188, 4.14, 19.065], [6.786, 4.15, 21.436], [2.935, 2.471, 19.476], [2.621, 8.183, 18.088], [6.98, 6.675, 15.553], [4.258, 0.649, 21.241], [7.109, 5.899, 23.254], [4.299, 9.4, 23.199], [2.373, 0.55, 18.006], [6.926, 2.791, 16.917], [8.253, 0.65, 22.823], [0.101, 4.152, 17.556], [4.299, 5.896, 23.195], [8.258, 7.648, 22.826], [1.542, 7.648, 21.435], [3.004, 4.147, 22.825], [7.105, 2.401, 23.252], [6.789, 7.648, 21.437], [5.668, 2.4, 21.725], [7.108, 9.398, 23.252], [9.014, 0.515, 19.282], [8.699, 2.005, 15.842], [5.67, 9.398, 21.726], [8.082, 2.275, 18.678], [4.937, 9.469, 19.488], [0.419, 2.399, 21.722], [6.348, 3.148, 14.97], [8.256, 4.15, 22.825], [1.533, 0.648, 21.435], [1.462, 2.438, 18.068], [0.421, 5.9, 21.726], [5.408, 2.396, 19.59], [6.769, 5.962, 17.694], [4.264, 7.654, 21.244], [4.295, 2.398, 23.194], [4.12, 9.713, 16.157], [1.21, 9.685, 15.859], [8.999, 9.175, 15.074], [4.618, 9.168, 12.816], [8.114, 9.366, 19.511], [2.898, 1.11, 15.167], [5.709, 5.556, 13.936], [7.642, 8.325, 15.988], [9.946, 3.495, 15.758], [9.377, 6.883, 12.107], [8.064, 4.423, 17.207], [3.028, 3.932, 12.283], [7.731, 1.326, 12.622], [5.782, 0.235, 14.576], [10.495, 7.089, 14.952], [6.394, 1.794, 13.785], [1.18, 9.394, 17.832], [0.146, 7.576, 17.606]]}, "run_times": ["melt and quench of 2 cells with the learned potential PET-MAD, 64 runs (162 atoms): 2,303 to 5,479 s each on 4 vCPUs (AMD EPYC, Intel Xeon).", "r²SCAN relaxation, 128 runs (162 atoms): 106 to 926 s each on 16 vCPUs (AMD EPYC, Intel Xeon).", "HSE06 single point, 4 runs (162 atoms): 407 to 569 s each on 16 vCPUs (AMD EPYC)."]}